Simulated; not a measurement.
{"molecule": "Y(OMe)2", "what": "The cross section and rate for the ionisation of dimethoxoyttrium by electrons, with its polarisability, in the gas", "formula": "C2H6O2Y", "ligands": {"OMe": "methoxo"}, "about": "Each species is calculated as one molecule in vacuum, in its lowest form found. Molecules are chosen to fill series, and some have never been made.", "series": ["The ions of M(OMe)2, in the gas", "The ions of YX2, in the gas", "The ions of Y(OMe)ₙ, in the gas"], "method": {"structure": "The lowest form found of the neutral, a doublet, from starts that the learned potential OrbMol-v2 proposed. It was relaxed in ωB97X-D3(BJ), in PySCF.", "cross_section": "The binary-encounter-Bethe (BEB) model of Kim and Rudd (Phys. Rev. A 50, 3954), a formula with no fitted constant, on the binding and kinetic energies of Hartree–Fock orbitals from PySCF 2.15.1. Those are in def2-TZVP. The level with the largest share (98%) of the orbital that ωB97X-D3(BJ)'s ion lacks is moved to ωB97M-V's vertical ionisation energy, as is any that lies above that, and the others keep Hartree–Fock's energies, which are often too deep. The rates depend strongly on those levels, so they're rougher than the peak. It's the total over all the ions that a collision gives, but leaves out excitation followed by autoionisation. Orbitals of like energies are listed together. Atoms beyond Ne have that basis uncontracted, and SBKJC core potentials, after Huo and Kim (Chem. Phys. Lett. 319, 576). Ionisation from those cores is left out.", "on_G₀W₀'s_levels": "The same sum, on ωB97X-D3(BJ)'s orbitals in that basis, with their binding energies from PySCF's G₀W₀ (density-fitted, by analytic continuation), and with no level moved. Each estimates a band of the photoelectron spectrum, without spin–orbit coupling, though beyond about 20 eV a real band often breaks up into satellites. Levels that DFT puts deeper than 40 eV only keep DFT's energies, and are marked so. A level's make-up is Löwdin's, in the free atoms' orbitals. Each spin has levels of its own, which only roughly stand for the ion's multiplets.", "dipole_and_polarisability": "ωB97M-V without its VV10 term, in PySCF, with all electrons in x2c-TZVPPall and diffuse functions. The polarisability is the electronic part alone, from the dipole in small static fields."}, "checks_against_measurements": ["On 1 measured peak cross section of a transition metal's compound, BEB on Hartree–Fock's levels is off by 0.30 Å² (2.0%), but that is too few to judge. BEB on G₀W₀'s levels is off by 9.7%.", "The rates, and the cross sections away from the peak, aren't checked.", "On 23 measured first photoelectron bands of transition metals' compounds (mostly closed shells), G₀W₀ is off by a mean of 0.25 eV (2.6%) and at most 0.7 eV, which passes the limit of 5% that was set beforehand. Their deeper levels aren't checked.", "On 16 measured polarisabilities (of hydrides, halides, three metallocenes and OsO4), ωB97M-V is off by a mean of 0.31 Å³ (3.6%), which passes the limit of 6% that was set beforehand, as do its trends. It had no case like this one, so this counts as unchecked."], "vertical_ionisation_energy_eV": {"ωB97M-V": 5.48, "PBE0-D3(BJ)": 5.56, "r²SCAN-D4": 5.49, "B2GP-PLYP-D3(BJ)": 5.53, "CCSD(T)": 5.58}, "Hartree–Fock_orbitals_[binding_eV,kinetic_eV,electrons]": [[5.6, 8.6, 1, "moved to the ionisation energy"], [11.6, 50.8, 6], [11.7, 49.1, 2], [15.7, 53.5, 2], [16.2, 47.7, 2], [16.4, 33.8, 6], [16.4, 37.6, 2], [24.1, 43.7, 4], [33.3, 58.0, 2], [34.1, 58.0, 2], [35.6, 36.6, 2], [36.7, 48.9, 2], [37.6, 48.1, 2], [60.9, 24.4, 2], [306.4, 436.0, 4], [558.2, 794.4, 4]], "BEB_cross_section_Å²": {"8 eV": 1.41, "10 eV": 2.22, "12 eV": 2.88, "15 eV": 4.25, "20 eV": 6.68, "30 eV": 10.1, "50 eV": 13.0, "70 eV": 13.6, "100 eV": 13.3, "200 eV": 10.6, "500 eV": 6.34, "1000 eV": 3.87}, "its_peak": {"eV": 74, "Å²": 13.6}, "BEB_rate_coefficient_for_Maxwellian_electrons_m³_per_s": {"kT = 2 eV": {"value": 2.9e-15, "with_the_methods'_highest_and_lowest_ionisation_energies": [2.7e-15, 2.9e-15]}, "kT = 3 eV": {"value": 1e-14, "with_the_methods'_highest_and_lowest_ionisation_energies": [9.7e-15, 1e-14]}, "kT = 5 eV": {"value": 3.5e-14, "with_the_methods'_highest_and_lowest_ionisation_energies": [3.4e-14, 3.5e-14]}, "kT = 10 eV": {"value": 1.2e-13, "with_the_methods'_highest_and_lowest_ionisation_energies": [1.2e-13, 1.2e-13]}}, "on_G₀W₀'s_levels": {"G₀W₀_levels_[binding_eV,kinetic_eV,electrons,make-up]": [[5.7, 10.5, 1, "71% Y 5s"], [10.2, 53.3, 6, "70% O 2p"], [10.4, 51.3, 2, "64% O 2p"], [14.3, 55.5, 2, "54% O 2p, 22% C 2p"], [14.9, 46.8, 2, "44% O 2p, 32% C 2p"], [15.1, 32.6, 6, "49% C 2p, 25% H 1s"], [15.1, 38.9, 2, "38% C 2p, 34% O 2p"], [21.5, 45.6, 4, "34% C 2s, 32% H 1s"], [28.8, 65.3, 2, "46% O 2s"], [29.3, 67.8, 2, "55% O 2s"], [32.5, 37.7, 4, "94% Y 4p"], [33.0, 40.6, 2, "76% Y 4p"], [53.7, 24.5, 2, "98% Y 4s", "DFT's"], [280.3, 435.6, 4, "99% C 1s", "DFT's"], [522.0, 793.8, 4, "100% O 1s", "DFT's"]], "BEB_cross_section_Å²": {"8 eV": 1.1, "10 eV": 1.83, "12 eV": 2.98, "15 eV": 4.57, "20 eV": 7.67, "30 eV": 11.6, "50 eV": 14.9, "70 eV": 15.5, "100 eV": 15.1, "200 eV": 12.0, "500 eV": 7.11, "1000 eV": 4.33}, "its_peak": {"eV": 72, "Å²": 15.6}, "BEB_rate_coefficient_for_Maxwellian_electrons_m³_per_s": {"kT = 2 eV": 2.5e-15, "kT = 3 eV": 9.8e-15, "kT = 5 eV": 3.7e-14, "kT = 10 eV": 1.3e-13}, "agreement": "Its first level, at 5.68 eV, is 4% above ωB97M-V's vertical ionisation energy. Its peak is 14% above that on Hartree–Fock's levels, and its rate at kT = 3 eV is 5% below theirs."}, "in_ωB97M-V": {"dipole_moment_D": 0.04, "mean_polarisability_Å³": 21.9}, "atoms_in_ωB97X-D3(BJ)_Å": "Y 0.000 0.000 0.000; C 1.581 2.639 -1.414; O 0.843 1.551 -0.941; H 1.929 2.456 -2.437; H 2.460 2.824 -0.783; H 0.969 3.549 -1.421; C 1.399 -0.910 2.945; O 0.728 -0.641 1.749; H 1.875 -1.897 2.908; H 2.178 -0.163 3.138; H 0.702 -0.902 3.791", "run_times": ["ωB97X-D3(BJ) relaxations of a neutral species, with its vibrations, and its single points in four functionals and with spin–orbit coupling, and its ions at that structure, its Hartree–Fock orbitals and its dipole in small fields, in PySCF (11 atoms): 601 s on 8 vCPUs (AMD EPYC).", "ωB97X-D3(BJ) single points of a neutral and its cation, with the neutral's Hartree–Fock orbitals and G0W0 levels, in PySCF (11 atoms): 73 s on 4 vCPUs (AMD EPYC)."]}